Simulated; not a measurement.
{"formula": "K2SrCdP2", "space_group": "Pmc2_1", "property": "band gap", "method": {"name": "HSE06, without phonons or spin–orbit coupling, but for the values that name the coupling", "program": "dft", "known_error": "In our tests on 150 semiconductors to which it gave 1 to 4 eV, HSE06 missed the measured gap by 0.3 eV on average, and was up to about 1 eV too narrow in ionic ones."}, "structure": {"cell": {"a": 4.55, "b": 9.172, "c": 7.621}, "sites": [["K", "2a", 0, 0.1636, 0], ["K", "2b", 0.5, 0.0778, 0.3176], ["Sr", "2a", 0, 0.4472, 0.3489], ["Cd", "2b", 0.5, 0.3213, 0.6868], ["P", "2a", 0, 0.1849, 0.5935], ["P", "2b", 0.5, 0.3957, 0.0551]], "relaxed_in": "r²SCAN+rVV10", "starting_structure": "a calculated one, made by putting other elements into a structure from the Materials Project or the Crystallography Open Database and relaxing it with the learned potential PET-OMat"}, "values": {"band_gap_eV": 1.31, "gap_type": "direct", "valence_top_at": "Γ", "conduction_bottom_at": "Γ", "least_direct_gap_eV": 1.31, "band_gap_with_spin_orbit_eV": 1.31}, "ground_state": {"method": "r²SCAN+rVV10", "program": "dft", "energy_above_hull_meV_per_atom": 0, "band_gap_eV": 0.99, "magnetic_order": "none"}, "notes_on_the_results": {"notes": ["Spin–orbit coupling doesn't change the gap in r²SCAN on this structure, and so is taken not to change HSE06's."]}, "run_times": {"this_property": ["HSE06 single point with band energies (12 atoms, 54 k-points, bands at 3 k-points): 40 s on 16 vCPUs (Intel Xeon).", "r²SCAN single point, 2 runs (12 atoms): 22 s (45 k-points) and 44 s (120 k-points) on 4 vCPUs (Intel Xeon).", "r²SCAN single point with band energies (12 atoms, 45 k-points, bands at 67 k-points): 11 s on 16 vCPUs (Intel Xeon).", "r²SCAN single point with band energies (12 atoms, 45 k-points, bands at 15 k-points): 33 s on 4 vCPUs (Intel Xeon).", "r²SCAN+SOC single point with band energies (12 atoms, 45 k-points, with a search for the band edges over many further k-points): 1.8 min on 16 vCPUs (Intel Xeon).", "Together these used 48 vCPU-minutes.", "Of these, the runs added for a study of the band edges with spin–orbit coupling (methods run: r²SCAN, r²SCAN+SOC) used 38 vCPU-minutes.", "A calculation may also rest on runs that weren't added for it."]}}